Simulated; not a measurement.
{"formula": "Ba2YCu3O7", "space_group": "Pmmm", "property": "sound speeds, the Debye temperature, and rough estimates of the thermal conductivity", "method": {"name": "Christoffel's equation for sound, starting from the crystal as relaxed in revTPSS", "program": "VASP 6.6.1", "run_in": "revTPSS", "by_quantity": ["Debye temperature, longitudinal speed of sound, transverse speed of sound: revTPSS, from the elastic constants"], "in_general": "The elastic constants, from strained cells in the ground state's own method, give the speeds and the Debye temperature. Cahill's model gives the conductivity of a glass, and Slack's formula a rough one for the crystal, with no scattering calculated and the anharmonicity guessed from Poisson's ratio. In our test on 51 measured crystals, with r²SCAN's elastic constants, Slack's was typically off by a factor of 2.6, either way. The ground state's own program gives the stresses. Our own scripts fit the elastic constants to them, and apply the published formulas."}, "values": {"longitudinal_sound_speed_of_a_polycrystal_in_km/s": 5.72, "shear_sound_speed_of_a_polycrystal_in_km/s": 3.13, "Debye_mean_of_the_sound_speeds_in_km/s": 3.46, "highest_sound_speed_in_any_direction_in_km/s": 6.53, "lowest_sound_speed_in_any_direction_in_km/s": 2.7, "acoustic_impedance_of_a_polycrystal_in_MRayl": 36.9, "Debye_temperature_from_the_elastic_constants_in_K": 436, "least_lattice_thermal_conductivity_at_300_K_by_Cahill's_model_in_W/(m_K)": 1.04, "lattice_thermal_conductivity_at_300_K_by_Slack's_formula_in_W/(m_K)": null}, "structure": {"cell": {"a": 3.814, "b": 3.893, "c": 11.547}, "sites": [["Ba", "2q", 0, 0, 0.3184], ["Y", "1a", 0, 0, 0], ["Cu", "1h", 0.5, 0.5, 0.5], ["Cu", "2t", 0.5, 0.5, 0.147], ["O", "1d", 0.5, 0, 0.5], ["O", "2r", 0, 0.5, 0.1222], ["O", "2s", 0.5, 0, 0.1238], ["O", "2t", 0.5, 0.5, 0.3381]], "relaxed_in": "revTPSS", "starting_structure": "a measured one from the Crystallography Open Database"}, "notes_on_the_results": {"notes": ["Sound, from the elastic constants by VASP's revTPSS: in a polycrystal 5.72 km/s lengthwise and 3.13 in shear, from a bulk modulus of 127 GPa, a shear modulus of 63.2 GPa and a density of 6.45 g/cm³. Its acoustic impedance is 36.9 MRayl.", "The three waves' speeds in km/s are 6.04, 3.72 and 2.70 along a; 6.30, 3.72 and 2.93 along b; 5.13, 2.93 and 2.70 along c. Over all directions they range from 2.70 to 6.53.", "Debye temperature: 436 K, from a mean speed of 3.46 km/s, which is over the single crystal's directions and weights the slowest waves most.", "Cahill's model gives 1.04 W/(m K) at 300 K for the conductivity that its lattice would have as a glass, which is roughly the least that it could have.", "In revTPSS it is a metal, whose electrons carry and scatter heat, so Slack's estimate is left out."]}, "run_times": {"this_calculation": ["The learned potential PET-OMat, finite-difference Hessian to precondition DFT's relaxation, 6 runs (13 atoms): 9 to 10 s each on 4 vCPUs (Intel Xeon), summing to 57 s.", "VASP, revTPSS relaxation in a fixed cell for the elastic constants, 6 runs (13 atoms, 1,125 k-points): from 21 min to 33 min (both of those: 3 steps) on 32 vCPUs (AMD EPYC), summing to 2.5 h.", "Together these used 80 vCPU-hours."]}}